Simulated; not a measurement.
{"formula": "Ti3MoCo2", "space_group": "P4/mmm", "property": "plasma frequency and Fermi velocity", "method": {"name": "r²SCAN", "program": "The DFT code and BoltzTraP2 26.3.1", "known_error": "In our tests on 28 metals, its plasma frequencies missed the measured ones by 13% in the median and were mostly too high, most of all in the magnets Fe and FeSn, at 1.7 and 2.6 times the measured."}, "notes": ["BoltzTraP2 interpolated the bands from 1936 irreducible k-points. The sums over the Fermi surface are at 300 K, without spin–orbit coupling. The plasma frequency is Drude's, unscreened. All electrons are taken to have one mean free path λ, which isn't calculated. Correlations that make electrons heavier are left out.", "These are the figures of the magnetic order that is given, and can change much with that order.", "The remaining notes are on the crystal's structure and ground state.", "r²SCAN puts the magnetic metals Cr, Fe and Co too low in energy beside many of their compounds, so one that has been made can seem unstable, most of all where that element is among its competing phases.", "r²SCAN can give a metal moments that are too large, or that the real one lacks, and can choose the wrong order."], "values": {"plasma_frequency_eV": 3.77, "rms_fermi_velocity_1e5_m_per_s": 3.3, "resistivity_times_mean_free_path_1e-16_ohm_m2": 12.2, "lowest_plasma_frequency_eV": 1.54, "highest_plasma_frequency_eV": 4.48, "resistivity_times_mean_free_path_along_best_axis_1e-16_ohm_m2": 8.69, "resistivity_times_mean_free_path_along_worst_axis_1e-16_ohm_m2": 64.9}, "structure": {"cell": {"a": 3.062, "c": 9.047}, "sites": [["Ti", "1a", 0, 0, 0], ["Ti", "2g", 0, 0, 0.3275], ["Mo", "1d", 0.5, 0.5, 0.5], ["Co", "2h", 0.5, 0.5, 0.1575]], "relaxed_in": "r²SCAN", "starting_structure": "a calculated one from the Alexandria database"}, "ground_state": {"method": "r²SCAN", "program": "dft", "energy_above_hull_meV_per_atom": 37, "magnetic_order": "antiferromagnetic"}, "notes_on_the_results": {"notes": ["The plasma frequency is 4.48 eV in the ab plane and 1.54 along c, with a root mean square of 3.77. On their own k-mesh, these sums have 0.71 states per eV and atom at the Fermi level.", "The resistivity times λ is 8.69 × 10⁻¹⁶ Ω m² in the ab plane and 64.9 along c, with a harmonic mean of 12.2."]}, "run_times": {"this_property": ["r²SCAN single point with band energies, 13 runs (12 atoms, 512 k-points, spin-polarised): from 20 s (bands at 63 k-points) to 54 s (bands at 320 k-points) on 16 vCPUs (AMD EPYC), summing to 8.4 min.", "BoltzTraP2, band interpolation and Boltzmann transport, 5 runs (12 atoms, 20 bands): from 4 s (63 irreducible k-points) to 31 s (1,936 irreducible k-points) on 4 vCPUs (AMD EPYC), summing to 54 s.", "Together these used 2.3 vCPU-hours."]}}